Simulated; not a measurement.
{"formula": "TlSbS2", "space_group": "P-1", "property": "relaxed structure and ground state", "method": {"name": "PBE", "program": "dft", "in_general": "The crystal is relaxed with density functional theory in a plane-wave PAW code, using PBE, a GGA functional, with spin. DFT starts from a learned potential's guess (PET-MAD or PET-OMat) where that lies near the starting structure, and from the starting structure too where the guess goes far. A few collinear magnetic orders are tried wherever a moment survives, and the relaxation keeps the starting symmetry unless such an order lowers it. All this is at 0 K, for perfectly ordered crystals, without zero-point energy, spin–orbit coupling, a Hubbard U or long-range dispersion forces.", "caveats": ["Spin–orbit coupling, which is left out, may narrow this gap. In our tests on 202 insulators with thallium, pooled over methods from PBE and r²SCAN to hybrids and G₀W₀, it took 0.15 eV off the gap in the median, and up to 1.0."]}, "values": {"volume_Å3_per_atom": 29.48, "density_g_per_cm3": 5.5, "formation_energy_eV_per_atom": -0.344, "band_gap_eV": 1.41, "least_direct_gap_eV": 1.43, "magnetic_order": "none"}, "structure": {"cell": {"a": 6.339, "b": 6.974, "c": 11.953, "alpha": 104.71, "beta": 96.53, "gamma": 109.1}, "sites": [["Tl", "2i", 0.0902, 0.2897, 0.1758], ["Tl", "2i", 0.3837, 0.7266, 0.5708], ["Sb", "2i", 0.1359, 0.2067, 0.668], ["Sb", "2i", 0.4373, 0.7913, 0.0788], ["S", "2i", 0.0885, 0.1764, 0.4088], ["S", "2i", 0.1764, 0.2263, 0.8932], ["S", "2i", 0.4676, 0.8178, 0.8586], ["S", "2i", 0.4715, 0.7932, 0.3198]], "relaxed_in": "PBE", "starting_structure": "a measured one from the Crystallography Open Database", "before_relaxation": {"space_group": "P-1", "cell": {"a": 6.123, "b": 6.293, "c": 11.838, "alpha": 101.34, "beta": 98.39, "gamma": 103.21}, "sites": [["Tl", "2i", 0.0616, 0.3084, 0.1619], ["Tl", "2i", 0.3944, 0.7154, 0.582], ["Sb", "2i", 0.0961, 0.2163, 0.6583], ["Sb", "2i", 0.4641, 0.7844, 0.093], ["S", "2i", 0.088, 0.18, 0.4044], ["S", "2i", 0.132, 0.221, 0.8806], ["S", "2i", 0.485, 0.811, 0.8603], ["S", "2i", 0.499, 0.778, 0.3231]]}}, "measured": ["Measured at an unlisted temperature: a = 6.123 Å, b = 6.293 Å, c = 11.838 Å, α = 101.34°, β = 98.39° and γ = 103.21° (Rey et al., Acta Crystallographica C, 1983; COD 9007704). The relaxed volume is 10.6% larger. In the measured cell, the relaxed fractional coordinates put every atom within 0.29 Å of its measured place. One Tl atom's nearest Tl in the measured crystal lies at 3.61 Å, and in the relaxed one those two lie 3.99 Å apart. Either the calculation or the measurement may be at fault, since published coordinates are often much less sure than the cell."], "notes_on_the_results": {"notes": ["Relaxed TlSbS₂: space group P-1, 16 atoms in the primitive cell, 29.48 Å³ per atom, 5.50 g/cm³", "Neighbours: Tl1 and Tl2 have 6 S at 3.04 to 3.56 Å. Sb1 has 4 S (3 at 2.44 to 2.64 and 1 at 3.02 Å) [SbS₄, with angles of 84 to 179°]. Sb2 has 4 S (2 at 2.48, 1 at 2.71 and 1 at 2.86 Å) [SbS₄, all to one side, with angles of 84 to 172°]. S1 has 2 Sb at 2.44 and 3.02 Å and 4 Tl at 3.08 to 3.56 Å. S2 has 2 Sb at 2.48 and 2.64 Å (96° apart) and 2 Tl at 3.27 and 3.42 Å. S3 has 2 Sb at 2.48 and 2.71 Å (93° apart) and 3 Tl (1 at 3.17, 1 at 3.28 and 1 at 3.32 Å). S4 has 2 Sb at 2.48 and 2.86 Å and 3 Tl (1 at 3.04, 1 at 3.23 and 1 at 3.40 Å). The shortest Sb–Sb distance is 3.78 Å, Tl–Sb 3.97 Å and Tl–Tl 3.99 Å.", "DFT ends in this structure both from the starting structure and from a learned potential's guess.", "Formation energy: −0.344 eV per atom, from hcp Tl (space group P6_3/mmc), rhombohedral Sb (space group R-3m) and orthorhombic S₈ (space group Fddd).", "Magnetism: no moments survive from a start with parallel spins.", "Band gap (PBE): 1.41 eV, indirect, from the zone-boundary point k = (0.5, 0, 0) to a point near k = (0.44, −0.33, 0.21). The least direct gap is 1.43 eV, at the zone-boundary point k = (0.5, 0, 0). Spin–orbit coupling, which is left out, may narrow this gap. In our tests on 202 insulators with thallium, pooled over methods from PBE and r²SCAN to hybrids and G₀W₀, it took 0.15 eV off the gap in the median, and up to 1.0. Here k is in the reciprocal axes of the conventional cell."]}, "run_times": {"this_calculation": ["PBE single point, 2 runs (16 atoms, 24 k-points, spin-polarised): 49 to 51 s each on 4 vCPUs (Intel Xeon).", "PBE relaxation, 5 runs (16 atoms): from 4 s (24 k-points, 2 steps) to 22 s (24 k-points, 16 steps) on 16 vCPUs, summing to 52 s.", "PBE single point with band energies, 2 runs (16 atoms, 24 k-points): 10 s (bands at 53 k-points) and 22 s (bands at 114 k-points) on 16 vCPUs (Intel Xeon).", "PBE single point with band energies (16 atoms, 24 k-points, bands at 15 k-points): 17 s on 4 vCPUs (Intel Xeon).", "Together these used 30 vCPU-minutes."]}}